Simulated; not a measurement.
{"formula": "Ba11Os4O24", "space_group": "I4_1/a", "property": "Bader charges", "method": {"name": "r²SCAN, with Bader's analysis of the density", "program": "our DFT code", "known_error": "In our tests on over 100 crystals, our DFT code's and VASP's mean charges of an element differed by 0.01 e in the median, and by about 0.3 e at most, in perchlorates, where our DFT code's match a calculation with all the electrons."}, "notes": ["Sites are numbered by element in the order of the structure's list, and are given only where an element's atoms differ by 0.05 e or more.", "A Bader charge is not an oxidation state: in a salt it's usually smaller, and in an alloy it also counts how the atoms share the space.", "Our own script averages the atoms' charges, and gives any maximum of the density on a bond between two like atoms of a non-metal or metalloid to those atoms.", "The values leave out spin–orbit coupling.", "The remaining notes are on the crystal's structure and ground state.", "The magnetic orders were compared without spin–orbit coupling, which is strong on Os, and can change which is lowest.", "r²SCAN can choose the wrong magnetic order, or give one to a crystal that really has none."], "caution": "The crystal's structure or ground state is in some doubt; see the notes after the results.", "structure": {"origin_choice": 2, "cell": {"a": 12.273, "c": 16.675}, "sites": [["Ba", "4a", 0, 0.25, 0.125], ["Ba", "8e", 0, 0.25, 0.3599], ["Ba", "16f", 0.0264, 0.0398, 0.7208], ["Ba", "16f", 0.2081, 0.0123, 0.1356], ["Os", "8c", 0, 0, 0], ["Os", "8d", 0, 0, 0.5], ["O", "16f", 0.0117, 0.489, 0.1137], ["O", "16f", 0.0696, 0.4244, 0.5812], ["O", "16f", 0.0972, 0.1179, 0.4801], ["O", "16f", 0.0973, 0.4363, 0.4238], ["O", "16f", 0.1143, 0.3844, 0.9886], ["O", "16f", 0.111, 0.1087, 0.0024]], "relaxed_in": "r²SCAN", "starting_structure": "a calculated one from the Materials Project"}, "values": {"mean_charges_e": {"Ba": 1.6, "Os": 2.63, "O": -1.17}, "charges_of_unlike_sites_e": {"Os1": 2.49, "Os2": 2.77, "O1": -1.17, "O2": -1.09, "O3": -1.16, "O4": -1.16, "O5": -1.25, "O6": -1.19}, "mean_basin_volumes_Å3": {"Ba": 22.9, "Os": 9.7, "O": 14.0}}, "ground_state": {"method": "r²SCAN", "program": "our DFT code", "energy_above_hull_meV_per_atom": 0, "magnetic_order": "antiferromagnetic", "kind_of_order_is_decided_in_this_method": false}, "notes_on_the_results": {"notes": ["The remaining notes are on the crystal's structure and ground state.", "The magnetic order is undecided, since the lowest states are too close to rank with confidence.", "The gap depends on the order: in r²SCAN and on the same k-points, another state, with a net moment of 1.0 μB per formula unit, has a gap that is 0.05 eV narrower.", "The ground state's band edges weren't searched for again with spin–orbit coupling, so its gap with that may be too wide.", "Without a U, the gap in r²SCAN of a compound with moments on an open d shell can be several times too narrow."]}, "run_times": {"this_property": ["Our DFT code, r²SCAN single point with Bader charges (78 atoms, 3×3×3 k-mesh, spin-polarised): 12 min on 16 vCPUs (Intel Xeon)."]}}